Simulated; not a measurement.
{"fragment": "SiI3OC(CH3)(CHC(CH3)(O))", "formula": "SiC5H7O2I3", "face": "CoSi₂(111)", "about": "Part of a network of reactions for the thermal atomic layer deposition of CoSi2 on itself. The slab was cut from the crystal at rev-vdW-DF2's lattice (a = 5.349 Å), and is 10.7 Å thick, with its lowest 50% of atoms held and Si outermost. In rev-vdW-DF2 it had the lowest surface energy of 18 endings of 9 low-index faces that aren't polar, each in its smallest cell, at chemical potentials midway between those of the film's equilibria with its two neighbouring solids. In rev-vdW-DF2's tests of this slab with Cl, CO and an adatom, a finer k-mesh than the energies' moved an energy of adsorption by up to 0.02 eV (1.6%), a wider cell (where the site was the same) by 0.01 eV (1.2%), and more held layers by 0.09 eV (7.5%), where the percentages are of those energies' mean size.", "method": "Plane-wave PAW DFT. rev-vdW-DF2 made the structures and vibrations, from starts that learned potentials proposed, and r²SCAN+rVV10, optB88-vdW and RPBE are single points on those structures. optB88-vdW is close kin to rev-vdW-DF2, so their agreement shows little, and RPBE has no dispersion, so it binds large fragments too weakly. A star marks what is adsorbed. Each fragment is alone in its cell on a clean face, where a film that grows is crowded and rough. Energies are electronic, with no zero-point energy unless they say so. The slab is Co48Si96, with its lowest 72 atoms held, in a cell of 1.49 nm² by 30 Å, with a dipole correction. Its k-mesh is 2×2 shifted for structures and 3×3 shifted for energies, which are extrapolated from a Gaussian smearing of 0.2 eV. Each energy had a search for lower electronic states. rev-vdW-DF2's also tested for a magnet, and the other methods have spin only where it found one. Free molecules and solids were relaxed in rev-vdW-DF2 too, in cells and meshes of their own, and each method has one cutoff for them and the slab. Atoms count as bonded within 1.22 times the sum of their covalent radii plus 0.1 Å, and hollows of different stacking aren't told apart. Wavenumbers are with the slab held still, so by the reduced mass the stretch of a bond to one of its atoms is too low, by up to about half where that atom is much the lighter.", "search": "The learned potential PET-MAD relaxed 112 starts, which were made by bringing the free molecule down onto the face, so a form that lies behind a barrier isn't among them. It then tried 96 changes to the lowest. Another learned potential relaxed 144 more starts. DFT relaxed 4 of the proposed structures.", "known_errors": ["Against 9 binding energies of H, O and small molecules on Ru, Rh and Ir, derived from measurements, the mean absolute error was 0.33 eV (29% of the mean size) in rev-vdW-DF2, 0.49 (43%) in r²SCAN+rVV10, 0.33 (29%) in optB88-vdW and 0.29 (25%) in RPBE. In rev-vdW-DF2, all of them were too strong. RPBE's error is mostly that of NH₃ and two alkanes, which it binds too weakly or not at all. In rev-vdW-DF2, 7 differences between them of over 0.2 eV (0.61 on average) were 25% off, and 100% had the right sign. So rev-vdW-DF2 missed our pass mark (0.2 eV and 25%, with differences under 50% off and 85% right in sign). Trends between faces are barely tested. No measured case had a halogen, a precursor or a large ligand, or was on Mo or a compound.", "A random 75 early fragments were searched again, about three times as hard and from another seed. In rev-vdW-DF2 that found a state over 0.1 eV lower (3% of a mean formation energy) in 6 of them, by at most 0.8 eV. The larger ones among them had had about 50 to 65 starts on PET-MAD, where later ones have 112."], "first_starts_that_became_something_else_on_PET-MAD": {"cyclo[C(CH3)CHC(CH3)OSiI2O]* + I*": 7, "cyclo[C(CH3)CHC(CH3)OSiI3O]*": 1}, "adsorption_energy_eV": {"reaction": "SiI3OC(CH3)(CHC(CH3)(O))(g) → SiI3OC(CH3)(CHC(CH3)(O))*", "rev-vdW-DF2": -1.4, "r²SCAN+rVV10": -1.74, "optB88-vdW": -1.48, "RPBE": 0.63, "range": "2.37 eV, 181% of their mean size (0.34 eV without RPBE)", "signs": "differ, but only by RPBE's"}, "formation_energy_eV": {"reaction": "5 CH4(g) + 2 H2O(g) + SiH4(g) + 3 HI(g) → SiI3OC(CH3)(CHC(CH3)(O))* + 12 H2(g)", "rev-vdW-DF2": 1.51, "r²SCAN+rVV10": 1.75, "optB88-vdW": 1.22, "RPBE": 5.07, "range": "3.85 eV, 161% of their mean size (0.53 eV without RPBE)", "signs": "agree"}, "desorption": {"about": "Whole, by detailed balance with an ideal gas, assuming that every collision sticks with no barrier, on 15 sites a nm². It may react sooner. The adsorbate's atoms vibrate harmonically on a rigid slab, with imaginary modes and those under 50 cm⁻¹ raised to that, which understates the entropy of what is loosely bound.", "°C": [200, 300, 400], "rev-vdW-DF2_zero_point_change_on_adsorbing_eV": -0.01, "free_energy_of_adsorption_at_10_Pa_eV": {"rev-vdW-DF2": [0.22, 0.55, 0.88], "r²SCAN+rVV10": [-0.13, 0.2, 0.54], "optB88-vdW": [0.14, 0.47, 0.8]}, "log10_rate_constant_per_s": {"rev-vdW-DF2": [5.9, 8.4, 10.1], "r²SCAN+rVV10": [2.2, 5.3, 7.5], "optB88-vdW": [5.0, 7.6, 9.5], "range": [3.7, 3.1, 2.6]}, "unbound_at_this_structure_or_too_weakly_bound_for_a_rate_in": ["RPBE"]}, "in_rev-vdW-DF2": {"bonded": "C to 1 Co and 1 Si; O to 1 Si; C to 1 Co; C to 1 Si", "bonds_to_the_slab_Å": {"C5–Co(s)": [2.35], "C5–Si(s)": [2.42], "O6–Si(s)": [1.72], "C7–Co(s)": [2.24], "C9–Si(s)": [1.95]}, "own_bonds_Å": {"C1–C5": 1.5, "C5–O6": 1.39, "C5–C7": 1.41, "C7–C9": 1.51, "C9–C10": 1.52, "C9–O14": 1.43, "O14–Si15": 1.63, "Si15–I16": 2.47, "Si15–I17": 2.46, "Si15–I18": 2.46}, "bader_charge_e": -1.37, "bader_charges_e": {"C1": 0.02, "C5": 0.45, "O6": -1.3, "C7": -0.13, "C9": -0.04, "C10": 0.01, "O14": -1.37, "Si15": 2.15, "I16": -0.45, "I17": -0.45, "I18": -0.42}, "work_function_eV": {"clean": 5.15, "with_it": 4.74}, "d_band_centre_of_the_bonded_atoms_when_clean_eV": -1.25, "largest_move_of_a_slab_atom_Å": 0.34, "wavenumbers_cm-1": "8 13 22 41 44 48 77 78 105 121 131 150 175 203 228 241 261 265 277 344 351 389 394 414 438 540 602 648 680 825 853 910 965 980 1009 1034 1059 1137 1152 1277 1347 1354 1389 1406 1423 1432 1458 2915 2933 2966 3002 3017 3020 3026", "poses_and_their_eV_above_it_on_the_structures_mesh": [["C to 1 Co and 1 Si; O to 1 Si; C to 1 Co; C to 1 Si", 0.0], ["O to 1 Si; C to 1 Co and 1 Si; C to 1 Si", 0.04], ["O to 1 Si; C to 1 Co; C to 1 Si", 0.13]], "structure_Å": "C1 0.00 0.00 2.54; H2 0.37 0.26 3.55; H3 -0.89 -0.64 2.63; H4 -0.28 0.94 2.04; C5 1.14 -0.68 1.85; O6 2.26 0.14 1.75; C7 1.20 -2.08 1.78; H8 0.26 -2.58 2.05; C9 2.38 -3.01 1.90; C10 2.13 -4.21 2.81; H11 2.97 -4.92 2.73; H12 2.02 -3.90 3.86; H13 1.22 -4.73 2.50; O14 3.59 -2.31 2.23; Si15 4.37 -1.94 3.61; I16 2.84 -1.43 5.48; I17 5.86 -3.82 4.18; I18 5.75 0.04 3.17; Co(s) 1.01 -1.46 -0.36; Si(s) 2.30 0.49 0.07; Si(s) 2.31 -3.45 0.00"}, "run_times": ["a search for a fragment's poses with the learned potential PET-MAD (162 atoms): 1,847 s on 16 vCPUs (AMD EPYC).", "relaxations with a learned potential, and not DFT (162 atoms): 41 s on one shared H100.", "rev-vdW-DF2 relaxation of a slab, 5 runs (144 to 162 atoms): 66 to 488 s each on 16 vCPUs (AMD EPYC, Intel Xeon).", "rev-vdW-DF2 single point on a slab, with a search for lower electronic states, 3 runs (144 to 162 atoms): 41 to 672 s each on 16 vCPUs (AMD EPYC).", "r²SCAN+rVV10 single point on a slab, with a search for lower electronic states, 2 runs (144 to 162 atoms): 256 to 536 s each on 16 vCPUs (AMD EPYC, Intel Xeon).", "optB88-vdW single point on a slab, with a search for lower electronic states, 2 runs (144 to 162 atoms): 76 to 140 s each on 16 vCPUs (AMD EPYC).", "RPBE single point on a slab, with a search for lower electronic states, 2 runs (144 to 162 atoms): 65 to 150 s each on 16 vCPUs (AMD EPYC, Intel Xeon).", "a run of the DFT code that needed more memory (162 atoms): 1,375 s on 16 vCPUs (Intel Xeon).", "rev-vdW-DF2 single point on a slab, with a search for lower electronic states (162 atoms): 463 s on 32 vCPUs (Intel Xeon).", "rev-vdW-DF2 force constants of an adsorbate by finite differences in the DFT code, 3 runs (162 atoms): 1,053 to 1,759 s each on 16 vCPUs (AMD EPYC, Intel Xeon)."]}